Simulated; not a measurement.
{"formula": "Zn2Fe2OTe3", "space_group": "P-4m2", "property": "lattice thermal conductivity", "of": {"temperature_K": 300}, "method": {"name": "the phonons' Boltzmann equation with three-phonon, four-phonon and isotope scattering but none by spins, and wave-like tunnelling between branches, on forces from r²SCAN", "program": "The DFT code, phono3py 4.13 and FourPhonon 1.3, with our own scripts for the force constants", "known_error": "In our tests near 300 K, some in PBEsol, crystals that were too anharmonic for this method or had imaginary modes came out at 0.3 to 4 times the measured value."}, "notes": ["The crystal is taken as perfectly ordered, and any mixing of its elements on one kind of site, as in a solid solution, would usually lower the conductivity, and greatly if their masses differ widely.", "An element's sites are numbered in the order in which the structure lists them.", "Wavevectors q are in the reciprocal axes of the conventional cell.", "The values leave out spin–orbit coupling.", "The remaining notes are on the crystal's structure and ground state.", "r²SCAN can choose the wrong magnetic order, or give one to a crystal that really has none."], "caution": "Some of these results are doubtful; see the notes after them.", "structure": {"cell": {"a": 3.979, "c": 11.568}, "sites": [["Zn", "2g", 0, 0.5, 0.064], ["Fe", "2g", 0, 0.5, 0.6454], ["O", "1a", 0, 0, 0], ["Te", "1d", 0, 0, 0.5], ["Te", "2f", 0.5, 0.5, 0.21]], "relaxed_in": "r²SCAN", "starting_structure": "a calculated one, made by putting other elements into a structure from the Materials Project or the Crystallography Open Database and relaxing it with the learned potential PET-OMat"}, "values": {"conductivity_W_per_m_K": null}, "ground_state": {"method": "r²SCAN", "program": "dft", "energy_above_hull_meV_per_atom": 330, "magnetic_order": "antiferromagnetic"}, "notes_on_the_results": {"notes": ["The conductivity isn't settled, since at 300 K the calculated widths of its phonons are on average 18.6% of their frequencies, counting none as over 100%, and we trust this perturbation theory only up to 8%. The fitted force constants give no imaginary phonon.", "The solution itself came to 0.82 W/(m K), as a mean over directions. That and the figures below may be far off, and count as no values. In our tests, crystals that were too anharmonic mostly came out at 0.4 to 0.9 times their measured conductivities, but CuI at 4 times. The force constants were fitted to the forces in 68 randomly displaced supercells, with Born charges found by perturbation theory with PBEsol+U, on the crystal as relaxed in that, with a U of 3.5 eV on Fe.", "By direction, the solution came to 0.98 W/(m K) in the plane of a and b, and 0.49 along c.", "The forces are those of the antiferromagnetic state that was calculated, at 0 K. Its spins then have less symmetry than the crystal, so the fit averages the force constants over their domains, and misses the harmonic forces by 1.7%. Heat that the spins carry is left out, and so is their scattering of phonons. That scattering would lower the lattice's part, above all where the spins are disordered. In our test at 300 K, MnF₂, MnO and MnTe, and NiO and Fe₂O₃ with a U, came out at 0.7 to 1.4 times their measured conductivities, but Cr₂O₃ at 3.4 times.", "The heat capacity is 1.71 MJ/(m³ K). In displacements as large as classical thermal motion's, the cubic forces are 24% of the harmonic ones. The strongest bonds set that figure, which says little of a loosely held atom. Over all the modes, most of which carry little heat, the phonons' widths are on average 18.6% of their frequencies. Four-phonon collisions make 33% of the scattering of those that carry the heat.", "Half of the heat is carried by phonons below 36 cm⁻¹, and nine tenths below 103, in a spectrum that reaches 340. Half is carried by free paths of over 6.2 nm, in modes that hold 1.1% of the heat capacity. Half is carried by phonons that are faster than 1.6 km/s, and half by those that live longer than 5.2 ps. These medians follow whichever modes still carry the heat, so more scattering can raise them.", "By frequency, in steps of 20 cm⁻¹ from zero, the shares of the heat are 35, 18, 26, 7, 3, 5 and 3%, with 3% above 140. By branch, counted from the lowest at each wavevector, the first 6 carry 23, 26, 9, 7, 7 and 5%, and the other 18 together 23%.", "These are the 8 modes with the largest shares of the heat on this mesh of 1,445 wavevectors, each with its number of equivalent wavevectors, its frequency, speed and lifetime, and their joint share: branch 2 at q = (1/17, 0, 0), ×4, 11 cm⁻¹, 2.2 km/s, 150 ps, 11.8%; branch 1 at q = (1/17, 0, 0), ×4, 8 cm⁻¹, 1.6 km/s, 240 ps, 9.9%; branch 1 at q = (2/17, 0, 0), ×4, 16 cm⁻¹, 1.5 km/s, 90 ps, 2.4%; branch 2 at q = (1/17, 0, 1/5), ×8, 13 cm⁻¹, 1.7 km/s, 20 ps, 1.8%; branch 2 at q = (2/17, 0, 0), ×4, 21 cm⁻¹, 2.0 km/s, 32 ps, 1.6%; branch 2 at q = (1/17, 1/17, 0), ×4, 15 cm⁻¹, 2.1 km/s, 20 ps, 1.3%; branch 2 at q = (1/17, 1/17, 1/5), ×8, 19 cm⁻¹, 2.0 km/s, 11 ps, 1.3%; branch 1 at q = (1/17, 1/17, 1/5), ×8, 14 cm⁻¹, 1.5 km/s, 20 ps, 1.2%. The modes nearest Γ also stand for the longer waves that the mesh misses, so their shares, and those of the lowest frequencies, depend on the mesh. The four-phonon rates are sampled at random, so the lifetime and share of a mode that is scattered mostly that way can be far off.", "It would be 58% higher without four-phonon scattering, the same with one isotope of each element, and the same by relaxation times. Tunnelling between modes gives 21% of it, or 0.17 W/(m K), which is left out of the shares of the heat above. Our own correction for the longest sound waves, which phono3py's mesh samples poorly, gives 10% of the conductivity. In grains of 100 nm, whose walls scatter every phonon, it is 0.65 W/(m K), or 79% as much. That includes 0.17 W/(m K) of tunnelling, which was calculated again with the walls' scattering added to the modes' widths. Of the heat in those grains, tunnelling aside, half is carried below 47 cm⁻¹ and nine tenths below 114, and the lowest three branches carry 45%. With tunnelling, the conductivity within such a grain is 0.75 W/(m K) along a, 0.75 along b and 0.45 along c. Tunnelling isn't calculated again for the mean values without four-phonon scattering and with one isotope of each element, but is held at 0.17 W/(m K).", "By the fitted force constants, the lowest optical mode at Γ is 33 cm⁻¹, moving the atoms mostly perpendicular to c, with 49% of its kinetic energy on Te (34% on Te2 and 15% on Te1), 38% on Zn and 13% on Fe; and the lowest mode of the waves that double the cell, at Z, is 22 cm⁻¹, moving the atoms mostly perpendicular to c, with 47% of its kinetic energy on Te (34% on Te2 and 13% on Te1) and 44% on Zn. Under 40 cm⁻¹ the fit can be off by tens of cm⁻¹, and can hide a weak instability. A mode can be low because its atoms are heavy, so these shares needn't show which atom is held most loosely.", "At 300 K its phonons are strongly damped. Heat then also shifts their frequencies, which is left out, and can change the value by a third or more.", "Its harmonic spectrum, by frozen waves, leaves it unsettled whether any mode is imaginary.", "The remaining notes are on the crystal's structure and ground state.", "Without a U, the gap in r²SCAN of a compound with moments on an open d shell can be several times too narrow."]}, "run_times": {"this_property": ["Drawing of randomly displaced supercells: 1 s on 4 vCPUs (AMD EPYC).", "r²SCAN single point, 72 runs (spin-polarised): from 98 s (48 atoms, 12 k-points) to 15 min (80 atoms, 36 k-points) on 16 vCPUs (AMD EPYC), summing to 6.6 h.", "PBEsol+U single point, 6 runs (16 atoms, spin-polarised): from 11 s (18 k-points, light settings) to 52 s (128 k-points) on 4 vCPUs, summing to 2.9 min.", "PBEsol+U search for the lowest filling of the orbitals, 2 runs (16 atoms, 8 k-points, spin-polarised, light settings): 14 to 58 s each on 4 vCPUs.", "PBEsol+U relaxation (16 atoms, 48 k-points, spin-polarised, 6 steps): 16 s on 16 vCPUs (AMD EPYC).", "PBEsol+U single point with band energies, 2 runs (16 atoms, 100 k-points, spin-polarised): 24 s (bands at 30 k-points) and 43 s (bands at 95 k-points) on 16 vCPUs (AMD EPYC).", "PBEsol+U single point with band energies, 2 runs (16 atoms, 100 k-points, spin-polarised): 45 s (bands at 5 k-points) and 55 s (bands at 7 k-points) on 4 vCPUs (Intel Xeon).", "PBEsol+U DFPT permittivity and Born charges with their ground state (16 atoms, 64 k-points, 240-point k-mesh for the field's response in a reduced basis, spin-polarised): 10 min on 32 vCPUs (AMD EPYC).", "phono3py and FourPhonon, phonon Boltzmann transport with three-phonon scattering and randomly sampled four-phonon processes, after a fit of force constants to given forces (8 atoms, 1,445 three-phonon q-points): 3.3 min on 16 vCPUs (AMD EPYC).", "Together these used 112 vCPU-hours."]}}